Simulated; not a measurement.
{"formula": "CaAl12O19", "space_group": "P6_3/mmc", "property": "core-level shift in X-ray photoemission", "of": {"line": "Al 2p", "reference": "aluminium, in space group 225"}, "method": {"name": "r²SCAN without spin–orbit coupling, with a core electron taken out of one atom in a supercell of 192 atoms, and the valence electrons relaxed (ΔSCF). Our own script subtracts the reference crystal's result", "program": "VASP 6.6.1, with our DFT code and pydefect 0.10.1 for a charged supercell's images", "known_error": "In our tests on 16 lines of oxides with a gap, 11 shifts were 0.4 to 1.5 eV above the measured ones, by 1.1 on average, and the others, which were Ti's and those of the narrow-gap Bi₂O₂Se, were up to 0.8 below them."}, "notes": ["The hole leaves the supercell charged. The screening part includes a correction of +0.36 eV for its periodic images, with the electrons' permittivity of 3.1 that our DFT code gives in r²SCAN.", "Where Al is bonded to oxygen or fluorine, as here, its line is less sure than usual. In our tests on oxides, a second code's shifts differed from VASP's by 0.3 to 0.5 eV.", "Counted from the valence band's top, as the known error's measurements of such crystals are too, a shift tells as much of that top as of the atom's charge. Counted from the Fermi level, as most spectra are, the line would lie higher by up to that top's real distance from the conduction band. The top is r²SCAN's, whose error differs between kinds of state, so a small shift between two crystals with unlike tops may be the functional's.", "The sites of Al are numbered as the structure lists them, and a value without a site is the mean over its atoms.", "A positive shift is a higher binding energy than the reference's. The initial-state part is from the level's depth in the ground state, and the screening part is positive where the hole is screened less well than in the reference. Satellites, vibrations and surfaces are left out.", "The level's depth is from the crystal's own cell, and the screening part from two runs of the supercell with the same settings, with the hole and without. There the hole's atom is a species of its own, and the others may have softer PAW files.", "The reference was calculated at its measured structure.", "The remaining notes are on the crystal's structure and ground state.", "The gap in r²SCAN is typically 20 to 30% too narrow, by our tests."], "structure": {"cell": {"a": 5.562, "c": 21.818}, "sites": [["Ca", "2c", "1/3", "2/3", 0.25], ["Al", "2a", 0, 0, 0], ["Al", "2b", 0, 0, 0.25], ["Al", "4f", "1/3", "2/3", 0.5283], ["Al", "4f", "1/3", "2/3", 0.6912], ["Al", "12k", 0.1683, 0.3366, 0.1095], ["O", "4e", 0, 0, 0.1502], ["O", "4f", "1/3", "2/3", 0.0546], ["O", "6h", 0.8184, 0.6368, 0.25], ["O", "12k", 0.155, 0.31, 0.5523], ["O", "12k", 0.4966, 0.9932, 0.1494]], "relaxed_in": "r²SCAN", "starting_structure": "a calculated one from the Materials Project"}, "values": {"binding_energy_from_the_valence_band_top_eV": 72.56, "binding_energy_shift_eV": -0.14, "initial_state_part_eV": -2.65, "screening_part_eV": 2.51, "binding_energy_from_the_valence_band_top_by_site_eV": {"Al1": 72.94, "Al2": 72.09, "Al3": 73.5, "Al4": 71.96, "Al5": 72.47}, "binding_energy_shift_by_site_eV": {"Al1": 0.24, "Al2": -0.61, "Al3": 0.8, "Al4": -0.74, "Al5": -0.23}, "initial_state_part_by_site_eV": {"Al1": -2.22, "Al2": -3.19, "Al3": -1.8, "Al4": -3.25, "Al5": -2.71}, "screening_part_by_site_eV": {"Al1": 2.46, "Al2": 2.57, "Al3": 2.6, "Al4": 2.51, "Al5": 2.48}, "counted_from": "the valence band's top", "reference_counted_from": "the Fermi level"}, "ground_state": {"method": "r²SCAN", "program": "our DFT code", "energy_above_hull_meV_per_atom": 2, "magnetic_order": "none"}, "run_times": {"this_property": ["Our DFT code, r²SCAN DFPT permittivity and Born charges with their ground state (64 atoms, 32 k-points, 32-point k-mesh for the field's response in a reduced basis): 9.4 min on 16 vCPUs (Intel Xeon).", "pydefect, image-charge correction: 2 s on 4 vCPUs (AMD EPYC).", "Its runs, timed or not, include those on its reference."]}}